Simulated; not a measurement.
{"formula": "Ba2SrBi6Ta6O27", "space_group": "Immm", "property": "effective masses", "method": {"name": "r²SCAN without spin–orbit coupling or phonons, as the bare bands' conductivity masses, averaged over each edge's carriers at 300 K", "program": "The DFT code and BoltzTraP2 26.3.1"}, "notes": ["A carrier's mass is the harmonic mean over directions.", "The distance to the next band is the least at one k-point, among the states within 0.1 eV of the edge.", "Spin–orbit coupling on its heavy atoms can change the masses markedly.", "Values are capped at 50 mₑ. A heavier mass is only rough, and the interpolation's noise can make it far too light.", "The calculated cell is nearly 3 copies of a smaller one. That folds the bands, so the next band can be the same one, brought from another wavevector.", "The remaining notes are on the crystal's structure and ground state.", "With spin–orbit coupling a gap in r²SCAN is usually too narrow, so it needn't be nearer the real one than the gap without."], "caution": "Some of these results are doubtful; see the notes after them.", "structure": {"cell": {"a": 3.925, "b": 11.78, "c": 24.777}, "sites": [["Ba", "4g", 0, 0.3335, 0], ["Sr", "2a", 0, 0, 0], ["Bi", "4i", 0, 0, 0.1983], ["Bi", "8l", 0, 0.3369, 0.2022], ["Ta", "4i", 0, 0, 0.4106], ["Ta", "8l", 0, 0.3359, 0.4131], ["O", "2c", 0.5, 0.5, 0], ["O", "4h", 0, 0.3307, 0.5], ["O", "4i", 0, 0, 0.3354], ["O", "4j", 0.5, 0, 0.0732], ["O", "4j", 0.5, 0, 0.2505], ["O", "4j", 0.5, 0, 0.4184], ["O", "8l", 0, 0.163, 0.0793], ["O", "8l", 0, 0.1678, 0.2501], ["O", "8l", 0, 0.1677, 0.4169], ["O", "8l", 0, 0.3502, 0.3378]], "relaxed_in": "r²SCAN", "starting_structure": "a calculated one from the Materials Project"}, "values": {"electron_mass_mₑ": 0.48, "electron_masses_by_direction_mₑ": {"along a": 0.32, "along b": 0.32, "along c": 32}, "electron_density_of_states_mass_mₑ": 1.2, "effective_density_of_conduction_states_at_300_K_per_cm3": 3.2e+19, "distance_to_the_next_conduction_band_eV": 0.02, "hole_mass_mₑ": 3.4, "hole_masses_by_direction_mₑ": {"along b": 1.8, "along a": 3.3, "along c": "over 50"}, "hole_density_of_states_mass_mₑ": 4.2, "effective_density_of_valence_states_at_300_K_per_cm3": 2.2e+20, "distance_to_the_next_valence_band_eV": 0.01}, "ground_state": {"method": "r²SCAN", "program": "dft", "energy_above_hull_meV_per_atom": 19, "magnetic_order": "none"}, "notes_on_the_results": {"notes": ["Holes: 1.81 mₑ along b, 3.29 along a and 68 along c, with a harmonic mean of 3.44. Their density-of-states mass, with all bands and valleys, is 4.23 mₑ. At the edge's own wavevector, the next band lies 0.06 eV lower. Among the states within 0.1 eV of the edge, that vertical distance falls to about 0.01 eV.", "The remaining notes are on the crystal's structure and ground state.", "The ground state's band edges weren't searched for again with spin–orbit coupling, so its gap with that may be too wide.", "Without spin–orbit coupling, a wide gap in r²SCAN of an oxide of Bi is typically within about 10% of the measured edge of absorption."], "on_the_method": {"known_error": "We have no test on bands as narrow as its holes', whose masses depend strongly on the functional, and whose real carriers often hop as small polarons."}}, "run_times": {"this_property": ["r²SCAN single point with band energies, 6 runs (42 atoms, 24 k-points): from 17 s (bands at 27 k-points) to 2.4 min (bands at 320 k-points) on 16 vCPUs (AMD EPYC), summing to 8.8 min.", "r²SCAN single point with band energies (42 atoms, 24 k-points, bands at 1 k-point): 22 s on 4 vCPUs (AMD EPYC).", "BoltzTraP2, band interpolation and Boltzmann transport (42 atoms, 11 bands, 624 irreducible k-points): 9 s on 4 vCPUs (Intel Xeon).", "Together these used 2.4 vCPU-hours."]}}